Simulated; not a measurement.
{"formula": "C12H13ClO", "space_group": "Cc", "property": "band gap", "method": {"name": "HSE06, without phonons or spin–orbit coupling, but for the values that name the coupling", "program": "dft", "known_error": ""}, "notes": ["HSE06's band edges were sought on its k-mesh, at points where the ground state's bands lie at or near their edges, and where its own levels pointed to a narrower gap. So a place that symmetry doesn't fix is usually taken from those bands, and is only rough.", "Coordinates of k are in the reciprocal axes of the conventional cell."], "structure": {"cell": {"a": 11.262, "b": 18.652, "c": 5.808, "beta": 119.13}, "sites": [["C", "4a", 0, 0.0656, 0], ["C", "4a", 0.0373, 0.1376, 0.6182], ["C", "4a", 0.0486, 0.3235, 0.7914], ["C", "4a", 0.0661, 0.4268, 0.5251], ["C", "4a", 0.1296, 0.0815, 0.0421], ["C", "4a", 0.1318, 0.3593, 0.6826], ["C", "4a", 0.1491, 0.1166, 0.8517], ["C", "4a", 0.221, 0.316, 0.619], ["C", "4a", 0.2877, 0.3536, 0.8349], ["C", "4a", 0.3469, 0.2418, 0.4995], ["C", "4a", 0.3884, 0.4138, 0.2641], ["C", "4a", 0.4047, 0.3767, 0.0708], ["H", "4a", 0.026, 0.3614, 0.909], ["H", "4a", 0.0526, 0.1654, 0.4709], ["H", "4a", 0.0431, 0.4649, 0.6411], ["H", "4a", 0.1017, 0.2776, 0.9147], ["H", "4a", 0.1329, 0.4528, 0.4636], ["H", "4a", 0.2512, 0.1266, 0.8858], ["H", "4a", 0.2866, 0.4254, 0.2296], ["H", "4a", 0.3273, 0.2046, 0.3415], ["H", "4a", 0.3955, 0.2139, 0.6889], ["H", "4a", 0.4108, 0.286, 0.5012], ["H", "4a", 0.4511, 0.1955, 0.1316], ["H", "4a", 0.4696, 0.0854, 0.8486], ["H", "4a", 0.4869, 0.4623, 0.6496], ["O", "4a", 0.2157, 0.2686, 0.4454], ["Cl", "4a", 0.27, 0.056, 0.3361]], "relaxed_in": "r²SCAN+rVV10", "starting_structure": "a measured one from the Crystallography Open Database"}, "values": {"band_gap_eV": 3.8, "gap_type": "direct", "valence_top_at": "near k = (0.46, 0.89, −0.43)", "conduction_bottom_at": "near k = (0.46, 0.89, −0.43)", "least_direct_gap_eV": 3.8, "band_gap_with_spin_orbit_eV": 3.8}, "ground_state": {"method": "r²SCAN+rVV10", "program": "dft", "energy_above_hull_meV_per_atom": 256, "band_gap_eV": 3.06, "magnetic_order": "none"}, "notes_on_the_results": {"notes": ["Spin–orbit coupling doesn't change the gap in r²SCAN on this structure, and so is taken not to change HSE06's."]}, "run_times": {"this_property": ["HSE06 single point with band energies (54 atoms, 10 k-points, bands at 7 k-points): 40 s on 16 vCPUs (AMD EPYC).", "r²SCAN single point, 2 runs (54 atoms): 11 s (24 k-points) and 19 s (80 k-points) on 16 vCPUs.", "r²SCAN single point with band energies, 3 runs (54 atoms, 24 k-points): from 17 s (bands at 35 k-points) to 32 s (bands at 71 k-points) on 16 vCPUs (AMD EPYC), summing to 80 s.", "r²SCAN+SOC single point with band energies (54 atoms, 24 k-points, with a search for the band edges over many further k-points): 94 s on 16 vCPUs (AMD EPYC).", "Together these used 65 vCPU-minutes.", "Of these, the runs added for a study of the band edges with spin–orbit coupling (methods run: r²SCAN, r²SCAN+SOC) used 54 vCPU-minutes.", "A calculation may also rest on runs that weren't added for it."]}}